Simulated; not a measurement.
{"formula": "ScB12", "space_group": "Fm-3m", "property": "lattice thermal conductivity", "of": {"temperature_K": 600}, "method": {"name": "the phonons' Boltzmann equation by relaxation times, with three-phonon and isotope scattering but none by electrons, and wave-like tunnelling between branches, on forces from r²SCAN", "program": "The DFT code and phono3py 4.13, with our own scripts for the force constants", "known_error": "In our tests near 300 K, some in PBEsol, crystals that were too anharmonic for this method or had imaginary modes came out at 0.3 to 4 times the measured value."}, "notes": ["As calculated, the crystal has no gap, or one of under 0.1 eV. Heat that electrons carry, which is most of a good metal's, is left out, and so is their scattering of phonons."], "caution": "Some of these results are doubtful; see the notes after them.", "values": {"conductivity_W_per_m_K": null}, "structure": {"cell": {"a": 7.4}, "sites": [["Sc", "4a", 0, 0, 0], ["B", "48i", 0.5, 0.1693, 0.1693]], "relaxed_in": "r²SCAN", "starting_structure": "a measured one from the Crystallography Open Database"}, "ground_state": {"method": "r²SCAN", "program": "dft", "energy_above_hull_meV_per_atom": 0, "magnetic_order": "none"}, "notes_on_the_results": {"notes": ["The conductivity isn't settled, since the fitted force constants give imaginary phonons, among them one of 55i cm⁻¹ at Γ, with 100% of its kinetic energy on B. That may be the fit's error or a real instability.", "With the imaginary modes simply left out, phono3py gives 5.1 W/(m K) at 600 K, as a mean over directions. That is by relaxation times and tunnelling, and without four-phonon scattering. It may be far off, and counts as no value. In our test in DFT, five real crystals with modes of up to 110i cm⁻¹ came out at 0.3 to 1.9 times their measured conductivities.", "Its harmonic spectrum, by frozen waves, leaves it unsettled whether any mode is imaginary. The lowest came out at 52i cm⁻¹ at Γ."]}, "run_times": {"this_property": ["Drawing of randomly displaced supercells: 1 s on 4 vCPUs (AMD EPYC).", "r²SCAN single point, 50 runs: from 5 s (39 atoms, 60 k-points) to 41 s (65 atoms, 45 k-points) on 16 vCPUs, summing to 14 min.", "phono3py, harmonic phonons, after a fit of force constants to given forces (13 atoms, 729 q-points): 16 s on 16 vCPUs (AMD EPYC).", "phono3py, phonon Boltzmann transport by relaxation times with three-phonon scattering, after a fit of force constants to given forces (13 atoms, 729 q-points): 39 s on 16 vCPUs (AMD EPYC).", "Together these used 4.1 vCPU-hours."]}}